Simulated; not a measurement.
{"material": "amorphous SiO₂/largely crystalline HfO₂ with an oxide layer of 50% Ca and 50% Dy", "family": "dipole layers between amorphous silica and largely crystalline hafnia", "design": {"dopant": "Ca", "codopant": "Dy", "share": 50}, "added_cations_1e14_per_cm2": {"Ca": 3.63, "Dy": 3.63}, "method": "Learned potentials made this structure. NEP89 quenched the two films, and PET-MAD relaxed them, and then, with every mass set to 25 u, melted the middle of the stack at 5000 K, held it at 3200 K for 4.5 ps, cooled it to 1400 K in 9 ps and then to 100 K, and relaxed it. r²SCAN in our DFT code at 500 eV (PAW, Γ point, dipole correction) then relaxed it for up to 12 steps, towards 0.12 eV/Å. Atoms tagged 0 stayed where the potentials put them, and those tagged 2 moved as one body. The undoped stacks' and crystalline oxides' values were calculated beforehand in our DFT code, with the same PAW files. A threshold shift is the vacuum step of a blank, which is the same stack with a layer of HfO₂, less this stack's. The learned potential is poor for open 4f shells, so it melted Y in place of Dy, and only the DFT relaxation tells the two apart. There Dy is trivalent, with its 4f electrons held in the core, so their levels are left out of the gap.", "check_against_measurements": "This method missed its check: for six elements, differences between mean shifts were 0.32 V off, where 0.25 was allowed and predicting no change gives 0.44. That supports a large change's direction, and not its size. The other quantities are unchecked. No measured shift was compared for Ca. Measured with Dy alone, in other stacks: about −0.25 V from a 1 nm cap, of which an unknown share reached the interface (Van Elshocht et al., Journal of Vacuum Science and Technology B 27, 209, 2009).", "limits": "There is no silicon channel, gate metal or fixed charge, and the layer was put at the interface by hand. The potentials have no explicit long-range electrostatics. PET-MAD's energies favour large dipoles more than r²SCAN's do, so it probably exaggerates differences between layers. The slab's free faces can set its gap. The melt's height is fixed by an assumed volume for each oxide, which the added thickness mostly repeats.", "note": "This is one small glass. Its step scatters from glass to glass by 0.6 to 1.2 V, depending on the layer, so only the mean of many is a prediction. A state's shares are as our DFT code divides it among the atoms, and another division would give other shares.", "caution": "Some of these results are doubtful; see the notes after them.", "zero_of_the_shifts": "The blank only adds HfO₂ to HfO₂, which should shift nothing, yet its vacuum step lies 0.26 ± 0.05 V from that of the stack with no layer, for an unknown cause. So the zero of these shifts is unsure by about that much, and those from the blank were mostly more negative than the measured ones.", "threshold_shift_of_all_cells_V": {"mean": -0.68, "standard_error": 0.082, "cells": 128, "mean_from_the_stack_with_no_layer": -0.415}, "r2SCAN": {"vacuum_step_hafnia_less_silica_eV": -0.178, "slab_gap_eV": 3.976, "highest_filled_state_shares": {"O": 0.95, "Si": 0.02, "Hf": 0.02, "Dy": 0.01, "Ca": 0.01}, "lowest_empty_state_shares": {"O": 0.64, "Si": 0.27, "Hf": 0.02, "Dy": 0.06, "Ca": 0.02}, "threshold_shift_V": -1.173, "largest_force_left_eV_per_angstrom": 0.099, "dopants": {"Ca": {"effective_coordination_number": 4.92, "oxygen_bond_angstrom": 2.373, "share_of_its_oxygens_on_Si": 0.43, "share_of_its_oxygens_on_Hf": 0.57}, "Dy": {"effective_coordination_number": 5.14, "oxygen_bond_angstrom": 2.246, "share_of_its_oxygens_on_Si": 0.7, "share_of_its_oxygens_on_Hf": 0.43}}, "Si_O_Si_bridges": 41, "oxygens_on_one_Si": 14, "O_O_bonds": 0}, "structure_from_the_learned_potentials": {"cell_angstrom": [10.5, 10.5, 29.0], "elements": "O O O O Si O O Si O Si O Si O O O O O Si Si O O Si Si Si O Si O O O Si O O O Si Si O O O Si O Si O O Si O Si O O Si O O O O O Si O O O O O O Si O Si Si O O O Si O O Si O O Hf O O O O O Hf O Hf Hf O O O Hf Hf O Hf Hf O O Hf Hf O O O O O O O O O Hf O O Hf Hf O O O O O O O Hf O O O Hf Hf Hf O Hf Hf O O O Hf O O O Hf O O O Hf O Hf O Hf O Dy Ca O O O Ca O O Ca Dy Dy Ca O O O Dy O O", "tags": "111010101100111010101010011111110101000001110000000000011001110011110001112212122212112122222111111122121221212212112121112111222212211221112122111111111111111111", "positions_angstrom": [[0.653, 5.986, 12.956], [8.328, 8.53, 9.885], [9.666, 2.547, 12.063], [5.884, 2.443, 5.598], [9.786, 1.599, 10.814], [0.564, 1.267, 5.513], [7.601, 4.706, 12.079], [8.22, 1.629, 8.398], [8.272, 6.096, 9.767], [2.999, 7.099, 11.183], [4.979, 0.571, 7.363], [3.121, 4.092, 7.78], [4.696, 3.275, 11.141], [9.313, 0.062, 11.19], [5.848, 9.961, 13.195], [8.508, 2.124, 5.358], [0.929, 8.211, 14.529], [9.2, 8.319, 5.975], [1.676, 8.52, 9.036], [8.0, 7.351, 5.369], [5.723, 0.45, 10.147], [5.835, 0.018, 8.616], [9.698, 9.052, 10.723], [1.862, 1.843, 8.875], [3.276, 1.653, 5.729], [4.314, 8.195, 8.916], [8.462, 2.082, 9.911], [4.2, 0.462, 14.953], [10.172, 8.216, 12.011], [0.826, 7.573, 13.063], [10.097, 2.739, 14.928], [0.427, 9.252, 9.686], [7.012, 6.582, 7.646], [7.205, 5.83, 11.045], [3.934, 6.487, 6.268], [3.126, 9.279, 9.015], [9.583, 1.3, 7.595], [5.411, 6.386, 5.573], [4.66, 1.943, 6.548], [0.157, 7.94, 5.326], [6.974, 6.236, 6.045], [2.173, 3.099, 11.858], [3.136, 1.726, 9.826], [0.993, 1.865, 15.074], [1.915, 0.639, 7.783], [9.534, 1.0, 5.991], [1.792, 3.168, 7.912], [2.84, 7.321, 5.408], [8.152, 7.243, 8.606], [7.395, 0.229, 8.21], [2.162, 9.77, 5.522], [4.149, 7.168, 7.709], [7.429, 4.682, 5.726], [3.195, 5.057, 6.493], [1.643, 8.293, 5.905], [5.852, 5.376, 10.179], [4.401, 7.79, 10.526], [9.048, 9.944, 5.724], [7.467, 2.858, 7.64], [6.82, 7.14, 11.931], [1.993, 7.151, 9.887], [3.395, 2.234, 11.36], [4.41, 3.12, 7.637], [1.981, 0.748, 6.138], [4.413, 4.748, 10.505], [0.566, 1.702, 9.85], [5.755, 8.872, 8.682], [3.44, 4.808, 9.199], [7.337, 3.072, 6.032], [9.196, 7.953, 7.578], [1.437, 8.235, 7.502], [4.885, 0.765, 13.518], [0.551, 3.276, 19.98], [2.491, 1.088, 19.143], [2.191, 0.517, 23.246], [0.439, 6.915, 23.67], [8.981, 8.359, 17.882], [2.195, 9.763, 21.662], [7.459, 3.277, 20.004], [5.692, 9.771, 21.659], [9.19, 0.518, 23.244], [5.692, 7.244, 21.859], [7.119, 1.935, 18.302], [5.691, 0.52, 23.243], [7.359, 8.445, 20.03], [6.091, 3.648, 17.782], [5.691, 1.994, 21.853], [7.317, 7.174, 17.924], [7.443, 8.357, 22.142], [7.442, 4.475, 23.616], [5.691, 5.77, 23.247], [0.443, 3.103, 22.144], [3.943, 4.474, 23.619], [0.334, 5.761, 19.368], [3.955, 7.721, 17.735], [0.901, 1.932, 18.398], [2.075, 3.563, 17.772], [7.518, 4.306, 15.206], [5.792, 8.854, 17.879], [2.044, 3.144, 14.87], [0.442, 4.473, 23.616], [9.192, 7.239, 21.85], [0.464, 8.486, 20.071], [7.445, 6.917, 23.669], [5.396, 1.155, 18.921], [7.442, 3.107, 22.142], [2.192, 7.236, 21.856], [2.342, 7.934, 12.369], [3.94, 8.355, 22.146], [9.151, 4.643, 19.419], [7.442, 9.725, 23.617], [0.44, 9.723, 23.613], [1.273, 0.688, 14.059], [2.192, 1.986, 21.855], [2.636, 6.07, 17.841], [3.901, 8.791, 19.811], [3.94, 6.916, 23.674], [5.8, 4.663, 19.469], [9.193, 1.989, 21.855], [6.947, 7.351, 15.995], [3.929, 3.981, 19.958], [2.478, 4.675, 16.157], [3.941, 3.106, 22.144], [2.006, 9.741, 19.5], [8.829, 5.656, 17.525], [2.076, 4.725, 19.47], [2.191, 5.766, 23.248], [5.691, 4.522, 21.661], [3.941, 1.666, 23.67], [3.943, 9.724, 23.619], [9.242, 4.188, 16.152], [7.44, 1.668, 23.668], [9.189, 9.767, 21.659], [4.334, 4.782, 15.444], [5.831, 9.899, 19.575], [9.192, 4.516, 21.658], [0.442, 1.664, 23.674], [5.817, 2.092, 13.605], [9.171, 9.42, 19.528], [2.145, 8.866, 17.675], [9.191, 5.769, 23.242], [9.292, 3.06, 17.886], [0.442, 8.352, 22.141], [2.194, 4.515, 21.663], [5.77, 3.022, 15.617], [0.327, 7.066, 17.435], [3.842, 0.988, 12.279], [0.512, 5.249, 15.898], [3.574, 5.652, 11.595], [6.274, 6.046, 14.404], [5.345, 6.337, 18.414], [4.013, 8.223, 15.87], [7.081, 2.66, 11.844], [0.624, 3.876, 13.038], [2.3, 9.708, 15.395], [6.025, 9.553, 15.723], [7.763, 0.349, 19.36], [6.895, 1.31, 16.456], [7.539, 5.813, 19.632], [6.277, 9.108, 11.3], [1.16, 1.167, 16.534], [0.073, 0.257, 19.02]]}, "structure_after_r2SCAN": {"cell_angstrom": [10.5, 10.5, 29.0], "elements": "O O O O Si O O Si O Si O Si O O O O O Si Si O O Si Si Si O Si O O O Si O O O Si Si O O O Si O Si O O Si O Si O O Si O O O O O Si O O O O O O Si O Si Si O O O Si O O Si O O Hf O O O O O Hf O Hf Hf O O O Hf Hf O Hf Hf O O Hf Hf O O O O O O O O O Hf O O Hf Hf O O O O O O O Hf O O O Hf Hf Hf O Hf Hf O O O Hf O O O Hf O O O Hf O Hf O Hf O Dy Ca O O O Ca O O Ca Dy Dy Ca O O O Dy O O", "tags": "111010101100111010101010011111110101000001110000000000011001110011110001112212122212112122222111111122121221212212112121112111222212211221112122111111111111111111", "positions_angstrom": [[0.647, 5.9, 12.614], [8.318, 8.502, 9.862], [9.666, 2.536, 12.032], [5.884, 2.443, 5.598], [9.797, 1.578, 10.8], [0.564, 1.267, 5.513], [7.541, 4.633, 12.022], [8.22, 1.629, 8.398], [8.292, 6.057, 9.726], [2.975, 7.073, 11.195], [4.979, 0.571, 7.363], [3.121, 4.092, 7.78], [4.689, 3.251, 11.136], [9.282, 0.05, 11.152], [5.672, 9.717, 13.071], [8.508, 2.124, 5.358], [0.806, 7.873, 14.522], [9.2, 8.319, 5.975], [1.669, 8.507, 9.041], [8.0, 7.351, 5.369], [5.746, 0.452, 10.145], [5.835, 0.018, 8.616], [9.682, 9.041, 10.707], [1.862, 1.843, 8.875], [3.276, 1.653, 5.729], [4.296, 8.186, 8.924], [8.483, 2.089, 9.895], [4.176, 0.337, 14.857], [10.12, 8.21, 12.003], [0.759, 7.447, 12.977], [10.116, 2.322, 14.72], [0.406, 9.231, 9.67], [7.012, 6.582, 7.646], [7.204, 5.761, 10.969], [3.934, 6.487, 6.268], [3.111, 9.272, 9.026], [9.583, 1.3, 7.595], [5.411, 6.386, 5.573], [4.66, 1.943, 6.548], [0.157, 7.94, 5.326], [6.974, 6.236, 6.045], [2.16, 3.092, 11.772], [3.163, 1.721, 9.776], [1.025, 1.475, 14.773], [1.915, 0.639, 7.783], [9.534, 1.0, 5.991], [1.792, 3.168, 7.912], [2.84, 7.321, 5.408], [8.152, 7.243, 8.606], [7.395, 0.229, 8.21], [2.162, 9.77, 5.522], [4.149, 7.168, 7.709], [7.429, 4.682, 5.726], [3.195, 5.057, 6.493], [1.643, 8.293, 5.905], [5.839, 5.341, 10.111], [4.38, 7.769, 10.525], [9.048, 9.944, 5.724], [7.467, 2.858, 7.64], [6.836, 7.063, 11.856], [1.984, 7.135, 9.886], [3.384, 2.206, 11.323], [4.41, 3.12, 7.637], [1.981, 0.748, 6.138], [4.405, 4.722, 10.498], [0.574, 1.663, 9.838], [5.737, 8.872, 8.687], [3.425, 4.803, 9.2], [7.337, 3.072, 6.032], [9.196, 7.953, 7.578], [1.437, 8.235, 7.502], [4.796, 0.572, 13.387], [0.541, 2.93, 19.662], [2.454, 0.741, 18.864], [2.183, 0.166, 22.936], [0.431, 6.565, 23.361], [8.978, 7.989, 17.569], [2.187, 9.413, 21.352], [7.457, 2.926, 19.704], [5.684, 9.42, 21.349], [9.182, 0.168, 22.934], [5.684, 6.894, 21.55], [7.125, 1.562, 18.041], [5.683, 0.17, 22.933], [7.359, 8.07, 19.721], [6.084, 3.281, 17.519], [5.683, 1.644, 21.543], [7.317, 6.81, 17.609], [7.435, 8.007, 21.832], [7.434, 4.125, 23.306], [5.683, 5.42, 22.938], [0.435, 2.753, 21.834], [3.935, 4.124, 23.309], [0.324, 5.415, 19.007], [3.957, 7.376, 17.436], [0.88, 1.561, 18.088], [2.039, 3.212, 17.469], [7.476, 3.87, 14.923], [5.811, 8.478, 17.574], [2.077, 2.755, 14.609], [0.434, 4.123, 23.306], [9.184, 6.888, 21.54], [0.461, 8.13, 19.769], [7.437, 6.567, 23.36], [5.395, 0.774, 18.619], [7.434, 2.757, 21.832], [2.184, 6.886, 21.546], [2.303, 7.91, 12.381], [3.932, 8.005, 21.836], [9.165, 4.286, 19.107], [7.434, 9.375, 23.308], [0.432, 9.372, 23.303], [1.284, 0.287, 13.764], [2.184, 1.636, 21.545], [2.607, 5.728, 17.49], [3.895, 8.426, 19.481], [3.932, 6.566, 23.364], [5.791, 4.321, 19.177], [9.185, 1.639, 21.545], [6.968, 6.996, 15.682], [3.915, 3.656, 19.632], [2.472, 4.325, 15.875], [3.933, 2.756, 21.834], [1.992, 9.384, 19.197], [8.856, 5.279, 17.168], [2.054, 4.378, 19.159], [2.183, 5.416, 22.938], [5.683, 4.172, 21.351], [3.933, 1.316, 23.36], [3.935, 9.374, 23.31], [9.193, 3.767, 15.858], [7.433, 1.317, 23.358], [9.181, 9.416, 21.35], [4.307, 4.441, 15.181], [5.839, 9.523, 19.273], [9.185, 4.166, 21.348], [0.434, 1.314, 23.364], [5.823, 1.822, 13.403], [9.174, 9.038, 19.224], [2.144, 8.515, 17.374], [9.183, 5.419, 22.932], [9.283, 2.681, 17.601], [0.435, 8.002, 21.832], [2.186, 4.165, 21.353], [5.684, 2.652, 15.437], [0.294, 6.747, 16.961], [3.742, 0.897, 12.188], [0.496, 4.822, 15.388], [3.598, 5.641, 11.598], [6.33, 5.696, 14.088], [5.326, 5.972, 18.101], [4.029, 7.945, 15.583], [7.129, 2.547, 11.823], [0.633, 3.819, 13.034], [2.313, 9.398, 15.204], [6.059, 9.246, 15.464], [7.764, -0.028, 19.071], [6.924, 0.958, 16.189], [7.549, 5.453, 19.282], [6.291, 9.013, 11.211], [1.232, 0.775, 16.237], [0.054, -0.128, 18.652]]}, "notes_on_the_results": {"known_limit": "Where our DFT code holds a lanthanide's 4f shell in the core, it uses pslibrary's PAW files with an added f projector. That projector was set by agreement with VASP, so a repeat in VASP isn't wholly independent. "}, "run_times": ["melt and quench of 2 cells with the learned potential PET-MAD, 64 runs (162 atoms): 2,986 to 5,353 s each on 4 vCPUs (AMD EPYC, Intel Xeon).", "r²SCAN relaxation in our DFT code, 128 runs (162 atoms): 137 to 1,012 s each on 16 vCPUs (AMD EPYC, Intel Xeon).", "HSE06 single point in our DFT code, 4 runs (162 atoms): 480 to 729 s each on 16 vCPUs (AMD EPYC)."]}